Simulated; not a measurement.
{"formula": "Na3NdTb2Se6", "space_group": "C2/m", "property": "refractive index and optical absorption", "method": {"name": "r²SCAN+rVV10 by independent particles, moved to HSE06's gap, without excitons, local fields, phonons or spin–orbit coupling", "program": "our DFT code", "known_error": "We have no test with 4f electrons held in the core, and in our tests on 54 other crystals with direct gaps over 1.2 eV, it missed the refractive index measured below the gap by 3% on average."}, "notes": ["The 4f electrons of Nd and Tb are held in the core, so every transition from or to them is missing, and the real crystal can absorb light below these onsets.", "The onsets share the error of HSE06's gap. In our tests on six semiconductors with 4f electrons in the core, HSE06's gap was narrower than the measured one, mostly an edge of absorption, by 0.35 eV on average and by up to 0.6.", "Coordinates of k are in the reciprocal axes of the conventional cell.", "The remaining notes are on the crystal's structure and ground state.", "Nd and Tb are calculated as trivalent, with their 4f electrons held in the core, so those moments and levels are left out. Their PAW files are pslibrary's, regenerated with an added f projector that was set by agreement with VASP.", "The gap in r²SCAN+rVV10 is usually too narrow, but the 4f levels that are left out, above all Pr's and Tb's, can really lie inside a wide gap, and make the real one narrower still."], "values": {"refractive_index_at_long_wavelengths": 2.38, "electronic_permittivity": 5.68, "refractive_index_at_589_nm": 2.55, "refractive_index_at_589_nm_by_polarisation": {"perpendicular to the ab plane": 2.42, "along b": 2.61, "along a": 2.61}, "birefringence_at_long_wavelengths": 0.137, "birefringence_at_589_nm": 0.187, "abbe_number": 10, "onset_of_direct_absorption_at_1_per_μm_eV": 3.42, "onset_above_band_gap_eV": 0.86, "onset_of_direct_absorption_at_10_per_μm_eV": 3.5, "direct_absorption_at_589_nm_per_μm": 0, "efficiency_of_an_ideal_solar_cell_0.5_μm_thick_by_direct_absorption_percent": 1.3}, "structure": {"cell": {"a": 7.213, "b": 12.493, "c": 7.279, "beta": 109.3}, "sites": [["Na", "2a", 0, 0, 0], ["Na", "4g", 0, 0.3346, 0], ["Nd", "2d", 0, 0.5, 0.5], ["Tb", "4h", 0, 0.1669, 0.5], ["Se", "4i", 0.2381, 0, 0.7362], ["Se", "8j", 0.249, 0.3297, 0.7358]], "relaxed_in": "r²SCAN+rVV10", "starting_structure": "a calculated one from the Alexandria database"}, "ground_state": {"method": "r²SCAN+rVV10", "program": "our DFT code", "energy_above_hull_meV_per_atom": 2, "magnetic_order_without_4f_moments": "none"}, "notes_on_the_results": {"notes": ["Every transition is moved up by 0.48 eV, which makes the least direct gap 3.02 eV, as in HSE06. The band gap in HSE06 is 2.56 eV, and without phonons nothing is absorbed between the two.", "The transition across r²SCAN+rVV10's least direct gap, at the zone-boundary point k = (0.5, 0.5, −0.5), is weak: its Kane energy 2|p|²/m is 0.01 eV, as a mean over polarisations. The first transition at that point whose mean Kane energy is 1 eV or more lies 0.45 eV higher.", "Direct absorption that is under 1 per μm, but can still matter in a thick piece, begins at the least direct gap of 3.02 eV.", "The polarisations' onsets lie close together: their spread, from where one reaches 1 per μm to where all do, is 0.04 eV.", "Up to 10 eV, the mean ε₂, smoothed by 0.1 eV, has peaks of 11 at 3.9 eV and 10 at 6.5 eV.", "Sunlight (AM1.5G) offers 5.5 mA/cm² above the band gap of 2.56 eV, of which a film 500 nm thick on a mirror, with no reflection at its front, absorbs 0.6 by direct transitions. With only the radiative loss of a perfect absorber with that gap, a film's efficiency would be 1.3%. With so indirect a gap a real film also absorbs with a phonon's help, as silicon does, and could be far more efficient."]}, "run_times": {"this_property": ["Our DFT code, HSE06 single point with band energies (12 atoms, 36 k-points, bands at 5 k-points): 3.8 min on 16 vCPUs (Intel Xeon).", "Our DFT code, r²SCAN+rVV10 single point with independent-particle optics (12 atoms, 63 k-points, 150 bands, k·p interpolation between the k-points): 3.9 min on 4 vCPUs (Intel Xeon).", "Our DFT code, r²SCAN+rVV10 single point with independent-particle optics (12 atoms, 63 k-points, 1 k-point for the optics, 40 empty bands): 58 s on 4 vCPUs (Intel Xeon).", "Together these used 80 vCPU-minutes."]}}